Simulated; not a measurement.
{"formula": "CaLa2SnO6", "space_group": "R-3", "property": "Mössbauer parameters", "of": {"nucleus": "119Sn"}, "method": {"name": "r²SCAN", "program": "dft", "known_error": "In our tests its isomer shifts missed 27 measured ones by 0.12 mm/s on average, and its splittings were typically a quarter off, and too large for tin(II)."}, "notes": ["The parameters are for atoms at rest. Velocities are for the γ ray of 23.87 keV. The splitting has the sign of eQVzz, for the excited level's tabulated quadrupole moment Q of −132 mb (Stone, IAEA, INDC(NDS)-0833, 2021).", "The isomer shift is against CaSnO₃ or SnO₂, from the density at the nucleus by a straight line that is fitted to the measured shifts of 27 sites. How well it ranks similar crystals hasn't been tested.", "Spin–orbit coupling is left out, which can move the gradients at and beside Sn. In our tests it moved some heavy elements' by next to nothing, and Bi's in Bi₂Se₃ by over half.", "The remaining notes are on the crystal's structure and ground state.", "The gap in r²SCAN is typically 20 to 30% too narrow, by our tests."], "values": {"sites": {"Sn": {"isomer_shift_mm_per_s": 0.12, "quadrupole_splitting_mm_per_s": 0.08, "Vzz_1e21_V_per_m2": -0.98, "asymmetry": 0, "Vzz_axis": "along c"}}}, "structure": {"cell": {"a": 5.954, "c": 14.149}, "sites": [["Ca", "3a", 0, 0, 0], ["La", "6c", 0, 0, 0.2634], ["Sn", "3b", 0, 0, 0.5], ["O", "18f", 0.0324, 0.4108, 0.2522]], "relaxed_in": "r²SCAN", "starting_structure": "a calculated one from the Materials Project"}, "ground_state": {"method": "r²SCAN", "program": "dft", "energy_above_hull_meV_per_atom": 32, "magnetic_order": "none"}, "notes_on_the_results": {"notes": ["By Löwdin's projections, Sn's valence shell holds 0.80 s and 1.54 p electrons, of which the p orbital along the axis of Vzz holds 0.52 electrons, and the two across it 0.51 each on average. These counts move charge from anions to cations, so they compare only between sites with like neighbours, and to about 0.03 electron. In our tests an imbalance of under 0.2 electron followed the gradient poorly. In a few test crystals an s electron was worth about +3.6 mm/s of shift, and a p electron −0.4.", "The remaining notes are on the crystal's structure and ground state.", "The crystal lies 32 meV per atom above another structure of this formula, one from our own calculations in space group P2_1/c."]}, "run_times": {"this_property": ["r²SCAN single point with electric field gradients (10 atoms, 7×7×7 k-mesh): 7 s on 4 vCPUs (AMD EPYC).", "r²SCAN single point (10 atoms, 7×7×7 k-mesh): 13 s on 4 vCPUs (AMD EPYC).", "Together these used 80 vCPU-seconds."]}}